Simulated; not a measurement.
{"formula": "Mn2PdO6", "space_group": "C2/m", "property": "lattice thermal conductivity", "of": {"temperature_K": 600}, "method": {"name": "the phonons' Boltzmann equation with three-phonon, four-phonon and isotope scattering but none by spins, and wave-like tunnelling between branches, on forces from r²SCAN+U+rVV10", "program": "The DFT code, phono3py 4.13 and FourPhonon 1.3, with our own scripts for the force constants", "known_error": "In our test of r²SCAN+rVV10 near 300 K on 14 crystals of layers or chains, and none of molecules, it was typically a factor of 1.4 from the measured value, and mostly too high. None of those was a metal or a magnet, or held hydrogen."}, "notes": ["The conductivity is a mean over directions, for the perfect lattice as it is at 0 K, whether or not that survives to this temperature.", "The force constants were fitted to the forces in 78 randomly displaced supercells, with Born charges found by perturbation theory with PBEsol+U, on the crystal as relaxed in that, with a U of 3.9 eV on Mn.", "Across weak bonds the value is the least sure: in three layered crystals, other random supercells moved it by 11 to 24%, and the ratio of the best direction to the worst by up to 37%.", "The forces are those of the antiferromagnetic state that was calculated, at 0 K. Heat that the spins carry is left out, and so is their scattering of phonons. That scattering would lower the lattice's part, above all where the spins are disordered. In our test at 300 K, MnF₂, MnO and MnTe, and NiO and Fe₂O₃ with a U, came out at 0.7 to 1.4 times their measured conductivities, but Cr₂O₃ at 3.4 times.", "The strongest bonds set the cubic forces' share, which says little of a loosely held atom.", "The carriers' medians are weighted by the heat that each mode carries, and that of the free path needn't be the product of the other two. These medians follow whichever modes still carry the heat, so more scattering can raise them.", "The carriers' speed along a direction is only its part that way, and the figures that name no direction are of the mean.", "Branches are counted from the lowest at each wavevector.", "The phonons' mesh has 918 wavevectors, and a listed mode's share of the heat is that of all its equivalent wavevectors together. The modes nearest Γ also stand for the longer waves that the mesh misses, so their shares, and those of the lowest frequencies, depend on the mesh.", "Tunnelling between branches is in the conductivity, and is left out of the shares of the heat and of the medians.", "The grains' walls are taken to scatter every phonon. The values by axis within one grain include tunnelling.", "The crystal is taken as perfectly ordered, and any mixing of its elements on one kind of site, as in a solid solution, would usually lower the conductivity, and greatly if their masses differ widely.", "An element's sites are numbered in the order in which the structure lists them.", "The heat capacity and the diffusivity too are the vibrations' alone.", "Wavevectors q are in the reciprocal axes of the conventional cell.", "The remaining notes are on the crystal's structure and ground state.", "In our tests on oxides, the gap in r²SCAN with a U missed measured ones by 0.5 eV on average, and was about as often too wide as too narrow.", "r²SCAN+U+rVV10 can choose the wrong magnetic order, or give one to a crystal that really has none."], "values": {"conductivity_W_per_m_K": 42, "conductivity_by_axis_W_per_m_K": {"a": 28, "b": 70, "c": 22}, "principal_conductivities_W_per_m_K": [2.2, 55, 70], "isotopically_pure_conductivity_W_per_m_K": 43, "conductivity_in_100_nm_grains_W_per_m_K": 26, "conductivity_by_axis_within_one_100_nm_grain_W_per_m_K": {"a": 16, "b": 46, "c": 13}, "frequency_below_which_heat_is_carried_in_100_nm_grains_cm-1": {"50%": 156, "90%": 301}, "percent_of_heat_by_the_lowest_three_branches_in_100_nm_grains": 47, "lattice_thermal_diffusivity_mm2_per_s": 12, "isochoric_heat_capacity_MJ_per_m3_K": 3.47, "heat_carriers": {"median_free_path_nm": 41, "median_speed_km_per_s": 4.5, "median_lifetime_ps": 8.9, "percent_of_heat_capacity_that_carries_half_the_heat": 3.9}, "heat_carriers_along_the_best_direction": {"median_speed_km_per_s": 3.8, "median_lifetime_ps": 8.0, "percent_of_heat_capacity_that_carries_half_the_heat": 3.4}, "heat_carriers_along_the_worst_direction": {"median_speed_km_per_s": 1.4, "median_lifetime_ps": 21, "percent_of_heat_capacity_that_carries_half_the_heat": 0.27}, "frequency_below_which_heat_is_carried_cm-1": {"50%": 125, "90%": 268}, "percent_of_heat_by_frequency_cm-1": {"0 to 50": 12, "50 to 100": 27, "100 to 150": 21, "150 to 200": 16, "200 to 250": 12, "250 to 300": 5, "300 to 350": 3, "over 350": 4}, "percent_of_heat_by_branch": {"1": 12, "2": 22, "3": 24, "4": 12, "5": 10, "6": 7, "7 to 27": 13}, "modes_that_carry_the_most_heat": [{"branch": 3, "at": "q = (0, 0, 1/9)", "equivalent_wavevectors": 2, "frequency_cm-1": 41, "speed_km_per_s": 7.9, "lifetime_ps": 99, "percent_of_heat": 2.4}, {"branch": 3, "at": "q = (1/3, 0, 0)", "equivalent_wavevectors": 2, "frequency_cm-1": 60, "speed_km_per_s": 7.9, "lifetime_ps": 45, "percent_of_heat": 1.6}, {"branch": 3, "at": "q = (1/3, 1/17, −1/9)", "equivalent_wavevectors": 4, "frequency_cm-1": 62, "speed_km_per_s": 7.5, "lifetime_ps": 34, "percent_of_heat": 1.5}, {"branch": 3, "at": "q = (0, 1/17, 1/9)", "equivalent_wavevectors": 4, "frequency_cm-1": 67, "speed_km_per_s": 7.8, "lifetime_ps": 31, "percent_of_heat": 1.4}, {"branch": 3, "at": "q = (1/3, 1/17, 0)", "equivalent_wavevectors": 4, "frequency_cm-1": 80, "speed_km_per_s": 7.7, "lifetime_ps": 25, "percent_of_heat": 1.3}, {"branch": 3, "at": "q = (0, 1/17, 0)", "equivalent_wavevectors": 2, "frequency_cm-1": 55, "speed_km_per_s": 8.1, "lifetime_ps": 48, "percent_of_heat": 1.2}, {"branch": 2, "at": "q = (0, 1/17, 1/9)", "equivalent_wavevectors": 4, "frequency_cm-1": 44, "speed_km_per_s": 5.0, "lifetime_ps": 66, "percent_of_heat": 1.2}, {"branch": 2, "at": "q = (0, 0, 1/9)", "equivalent_wavevectors": 2, "frequency_cm-1": 25, "speed_km_per_s": 4.8, "lifetime_ps": 110, "percent_of_heat": 1.0}], "heat_capacity_weighted_anharmonic_linewidth_percent_of_frequency": 0.74, "cubic_forces_at_classical_thermal_displacements_percent_of_harmonic": 18, "four_phonon_percent_of_heat_carrying_phonons_scattering": 7, "tunnelling_percent_of_conductivity": 1}, "structure": {"cell": {"a": 12.155, "b": 2.918, "c": 5.533, "beta": 98.15}, "sites": [["Mn", "4i", 0.331, 0, 0.6625], ["Pd", "2a", 0, 0, 0], ["O", "4i", 0.1646, 0, 0.1114], ["O", "4i", 0.1748, 0, 0.5642], ["O", "4i", 0.4887, 0, 0.7531]], "relaxed_in": "r²SCAN+U+rVV10 (U = 1.7 eV on Mn)", "starting_structure": "a calculated one from the Alexandria database"}, "ground_state": {"method": "r²SCAN+U+rVV10", "program": "dft", "energy_above_hull_meV_per_atom": 75, "magnetic_order": "antiferromagnetic"}, "notes_on_the_results": {"notes": ["The direction of the lowest principal value lies 38° from c.", "The conductivity would be 12% higher without four-phonon scattering, and 12% lower in the relaxation-time approximation.", "Our own correction for the longest sound waves, which phono3py's mesh samples poorly, gives 7% of the conductivity.", "By the fitted force constants, the lowest optical mode at Γ is 139 cm⁻¹, with 44% of its kinetic energy on Pd, 29% on Mn and 27% on O (13% on O2); and the lowest mode of the waves that double the cell, at q = (1, 0, 1/2), is 39 cm⁻¹, with 36% of its kinetic energy on Mn, 35% on Pd and 30% on O (10% on O1). Under 40 cm⁻¹ the fit can be off by tens of cm⁻¹, and can hide a weak instability. A mode can be low because its atoms are heavy, so these shares needn't show which atom is held most loosely.", "A separate calculation of its harmonic spectrum, by frozen waves, found no imaginary mode at its own wavevectors."]}, "run_times": {"this_property": ["Drawing of randomly displaced supercells: 3 s on 4 vCPUs (AMD EPYC).", "r²SCAN+U+rVV10 single point, 82 runs (spin-polarised): from 20 s (54 atoms, 12 k-points) to 95 s (90 atoms, 18 k-points) on 16 vCPUs (AMD EPYC), summing to 64 min.", "PBEsol+U single point (18 atoms, 48 k-points, spin-polarised): 14 s on 4 vCPUs (AMD EPYC).", "PBEsol+U relaxation, 3 runs (18 atoms, spin-polarised): from 6 s (48 k-points, 2 steps) to 24 s (48 k-points, 10 steps) on 16 vCPUs (AMD EPYC), summing to 51 s.", "PBEsol+U single point with band energies, 3 runs (18 atoms, 196 k-points, spin-polarised): from 15 s (bands at 41 k-points) to 22 s (bands at 103 k-points) on 16 vCPUs (AMD EPYC), summing to 56 s.", "PBEsol+U DFPT permittivity and Born charges with their ground state (18 atoms, 80 k-points, further k-points of its own for the field's response, spin-polarised): 74 s on 16 vCPUs (AMD EPYC).", "phono3py and FourPhonon, phonon Boltzmann transport with three-phonon scattering and randomly sampled four-phonon processes, after a fit of force constants to given forces (9 atoms, 918 three-phonon q-points): 4.9 min on 16 vCPUs (AMD EPYC).", "Together these used 19 vCPU-hours."]}}